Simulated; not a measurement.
{"formula": "Cs2PbTa6Cl18", "space_group": "R-3", "property": "elastic stiffness", "method": {"name": "r²SCAN, from the stresses under strains of about 1% with the atoms relaxed, at 0 K", "program": "dft", "known_error": "In our tests of r²SCAN on semiconductors and insulators without moments, the bulk modulus was typically 6% from the measured one (167 crystals), and the shear modulus 4%, mostly too high (57)."}, "notes": ["The constants are the independent ones, in Voigt's notation, with x along a and y in the plane of a and b.", "The first three moduli are a polycrystal's, as Hill's means of Reuss's and Voigt's bounds, and they give the sound speeds and the Debye temperature. The hydrostatic bulk modulus is a single crystal's, in the limit of zero pressure. The minimum conductivity is Cahill's estimate of what vibrations alone would carry in the same solid fully disordered, at high temperature, and isn't the crystal's.", "An elastically stable crystal can still have unstable vibrations.", "The values leave out spin–orbit coupling.", "The remaining notes are on the crystal's structure and ground state.", "Without spin–orbit coupling, the gap in r²SCAN of a compound of Pb, Bi or Po can be far wider than the real one, as it is in PbTe and Bi₂Te₃.", "With spin–orbit coupling a gap in r²SCAN is usually too narrow, so it needn't be nearer the real one than the gap without."], "structure": {"cell": {"a": 9.58, "c": 26.344}, "sites": [["Cs", "6c", 0, 0, 0.276], ["Pb", "3a", 0, 0, 0], ["Ta", "18f", 0.036, 0.1891, 0.5446], ["Cl", "18f", 0.0196, 0.2578, 0.936], ["Cl", "18f", 0.0426, 0.2263, 0.3932], ["Cl", "18f", 0.0637, 0.259, 0.1661]], "relaxed_in": "r²SCAN", "starting_structure": "a measured one from the Crystallography Open Database"}, "values": {"bulk_modulus_GPa": 21.7, "shear_modulus_GPa": 12.1, "young_modulus_GPa": 30.7, "poisson_ratio": 0.26, "elastically_stable": true, "elastic_constants_GPa": {"C11": 35.2, "C12": 11.0, "C13": 15.5, "C33": 43.1, "C44": 14.8, "C14": -2.0, "C15": -5.2}, "density_g_per_cm3": 5.23, "hydrostatic_bulk_modulus_GPa": 21.5, "bulk_modulus_bounds_GPa": [21.5, 21.9], "shear_modulus_bounds_GPa": [11.2, 13.1], "universal_anisotropy_index": 0.9, "bulk_over_shear_modulus": 1.79, "young_moduli_along_x_y_z_GPa": [25.5, 25.5, 32.7], "linear_compressibilities_along_x_y_z_per_TPa": [18.3, 18.3, 10.1], "longitudinal_sound_speed_km_per_s": 2.69, "transverse_sound_speed_km_per_s": 1.52, "mean_sound_speed_km_per_s": 1.69, "debye_temperature_K": 171, "minimum_lattice_thermal_conductivity_W_per_m_K": 0.37}, "ground_state": {"method": "r²SCAN", "program": "dft", "energy_above_hull_meV_per_atom": 0, "magnetic_order": "none"}, "run_times": {"this_property": ["r²SCAN relaxation in a fixed cell for the elastic constants, 5 runs (27 atoms, 3×3×3 k-mesh): from 9 s (1 step) to 31 s (5 steps) on 16 vCPUs (AMD EPYC), summing to 2.0 min."]}}